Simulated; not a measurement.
{"formula": "Sb4Te3", "space_group": "R-3m", "property": "electron–phonon coupling and superconductivity", "method": {"name": "An attempt at harmonic phonons and their coupling to the electrons by linear response in r²SCAN, without spin–orbit coupling", "program": "dft", "known_error": "In our tests on 39 superconductors it gave 0.3 to 5.5 times the measured transition temperature, and typically 1.3 times, on 20 its λ was typically 1.5 times the value inferred from experiment, and a few metals that hardly superconduct, or don't, got transitions of up to 12 K."}, "notes": ["The run wasn't on the structure given, but on the one to which it relaxes again in r²SCAN without dispersion forces.", "The remaining notes are on the crystal's structure and ground state.", "The ground state's two gaps alone don't show whether spin–orbit coupling has inverted the bands."], "caution": "Some of these results are doubtful; see the notes after them.", "structure": {"cell": {"a": 4.304, "c": 42.137}, "sites": [["Sb", "6c", 0, 0, 0.1485], ["Sb", "6c", 0, 0, 0.2868], ["Te", "3a", 0, 0, 0], ["Te", "6c", 0, 0, 0.4201]], "relaxed_in": "r²SCAN+rVV10", "starting_structure": "a calculated one from the Materials Cloud three-dimensional crystals database, as copied in the data set Massive Atomic Diversity"}, "values": {"electron_phonon_coupling_lambda": null, "superconducting_temperature_K": null}, "ground_state": {"method": "r²SCAN+rVV10", "program": "dft", "energy_above_hull_meV_per_atom": 6, "magnetic_order": "none"}, "notes_on_the_results": {"notes": ["With spin–orbit coupling the ground state has a gap, so the real crystal may be no metal, though it's calculated as one here.", "No value is given. On its mesh of k-points, and without spin–orbit coupling, r²SCAN gives it a gap of about 0.4 eV, so the linear response wasn't started. The crystal may be a semiconductor, or a semimetal whose small pockets that mesh misses.", "The remaining notes are on the crystal's structure and ground state.", "The ground state's bands, in r²SCAN+rVV10, touch or overlap only slightly, and that functional can close a real gap."]}, "run_times": {"this_property": ["r²SCAN single point (7 atoms, 49 k-points): 7 s on 4 vCPUs (AMD EPYC).", "r²SCAN relaxation, 2 runs (7 atoms, 7 steps): 17 s (100 k-points) and 27 s (196 k-points) on 4 vCPUs (AMD EPYC).", "Together these used 3.4 vCPU-minutes."]}}